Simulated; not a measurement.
{"formula": "Y3Cu2Al4", "space_group": "C2/m", "property": "orbital make-up of the electronic states", "method": {"name": "r²SCAN, with Löwdin's projections of the states", "program": "our DFT code", "known_error": "In our tests on 61 crystals, our DFT code and VASP agreed within 0.05 eV on a centre and 1 point on a share nine times in ten, but another choice of orbitals often changes a share by 10 to 60% of itself, and typically moves a centre by 0.1 eV, or by 0.3 for an early metal's d and 0.7 for a metal's p."}, "notes": ["Our DFT code projects the states on free atoms' orbitals, made orthogonal by Löwdin's method, and our own script averages over energy, so counts and shares are approximate.", "A shell's centre is the mean energy of the middle 80% of its filled states, over all its element's atoms, and its marks are the means around their 10% and 90% points. Its count includes its share of the bonds, so a formally empty shell has one too.", "Energies are from the Fermi level, and states are counted down to −12 eV, or −17 for Y 4d and Al 3p. A shell may have gaps between its marks, so its centre is a mean and needn't be a level. Weight in a distant band can pull a mark far out, and the centre too.", "Densities of states are of both spins, and are converged to about 5%, except beside narrow peaks and in dips. Those at the Fermi level are averaged over about 0.1 eV, so beside a steep edge they take in its tail.", "The rest of the states lies in shells that aren't named, such as most elements' outer s, or in no orbital, as between the atoms. Most metals' empty p shells aren't projected on, so their neighbours' counts and shares take in part of that weight.", "The d shell of Y is wide enough to take in part of the neighbours' states, so its weight in the filled states and at the Fermi level can be too high."], "values": {"filled_shells": {"Y 4d": {"electrons_per_atom": 2.2, "centre_eV": -2.12, "lower_mark_eV": -5.4, "upper_mark_eV": -0.3}, "Cu 3d": {"electrons_per_atom": 9.7, "centre_eV": -3.22, "lower_mark_eV": -3.6, "upper_mark_eV": -2.6}, "Al 3p": {"electrons_per_atom": 2.4, "centre_eV": -2.35, "lower_mark_eV": -5.5, "upper_mark_eV": -0.6}}, "states_at_the_fermi_level_per_eV_per_atom": 0.43, "mean_states_per_eV_per_atom_in_ranges_from_the_fermi_level": {"−1.5 to 0 eV": 0.6, "−0.3 to 0 eV": 0.46, "0 to 0.3 eV": 0.56, "0 to 1.5 eV": 0.45}, "shares_at_the_fermi_level_percent": {"Y 4d": 57, "Al 3p": 25, "Cu 3d": 5, "the rest": 12}, "states_at_the_fermi_level_per_eV_per_atom_of_its_element": {"Y 4d": 0.73, "Cu 3d": 0.094, "Al 3p": 0.24}}, "structure": {"cell": {"a": 10.532, "b": 4.425, "c": 8.438, "beta": 112.21}, "sites": [["Y", "2a", 0, 0, 0], ["Y", "4i", 0.3252, 0, 0.3486], ["Cu", "4i", 0.4052, 0, 0.7339], ["Al", "4i", 0.0312, 0, 0.3624], ["Al", "4i", 0.2703, 0, 0.9257]], "relaxed_in": "r²SCAN", "starting_structure": "a calculated one from the Alexandria database"}, "ground_state": {"method": "r²SCAN", "program": "our DFT code", "energy_above_hull_meV_per_atom": 40, "magnetic_order": "none"}, "notes_on_the_results": {"notes": ["Within 1.5 eV of the Fermi level the density of states, per eV and atom and averaged over about 0.1 eV, is highest (0.78) at −1.00 eV. It stays above half of that from −2.18 to +0.78 eV, which reaches beyond those 1.5 eV. Within 1.5 eV of the Fermi level it is lowest (0.33) at +1.20 eV."]}, "run_times": {"this_property": ["Our DFT code, r²SCAN single point with density of states (9 atoms, 9×9×9 k-mesh, 17×17×17 k-mesh for the density of states): 58 s on 16 vCPUs (AMD EPYC)."]}}